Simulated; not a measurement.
{"formula": "LaOS", "space_group": "Cmce", "property": "point defect", "of": {"defect": "La vacancy"}, "method": {"name": "r²SCAN supercell at one k-point, searched from several starting structures in PBEsol, corrected for its size, and set against HSE06's band edges", "program": "VASP 6.6.1, with our DFT code for the band edges and the permittivity, and pydefect 0.10.1 for the correction", "known_error": "This sort of defect wasn't checked systematically, but donors' levels deeper than 0.1 eV were 0.4 eV from measured ones on average, and anion vacancies' 0.6 eV; formation energies were 0.5 eV off for Schottky and Frenkel pairs, nearly all in halides, and a like calculation of neutral oxygen vacancies was 0.8 eV off."}, "notes": ["Charges from +3 to −3 were calculated, in a supercell of 72 atoms whose images lie 11.9 Å apart. There, at one mean-value k-point, away from Γ, VASP relaxed 20 defect structures with PBEsol, and then, with r²SCAN, the best at each charge that the defect held. A relaxation stops, often at its first step in the second functional, once it is predicted to gain under 4 meV more in the first or 8 meV in the second, and that gain is counted. One that runs out of steps may have up to 50 meV left. The size correction (after Kumagai and Oba) uses a static permittivity of 12.6 to 16.8 by axis.", "Two or more of the vacancy's holes can bond the anions around it in many ways, and the search began from few of those. In our tests on cations' vacancies a wider one lowered some states by over 1 eV, and changed the stable charges of 25 of 38, mostly by adding a positive one low in the gap. So at the charges that hold that many holes the energy may be too high, and a stable charge or a level may be missing or wrong. Whether a charge more positive than −2 is stable isn't known, since that turns on an energy that this method can't give.", "The remaining notes are on the crystal's structure and ground state.", "The gap in r²SCAN is typically 20 to 30% too narrow, by our tests."], "caution": "Some of these results are doubtful; see the notes after them.", "structure": {"cell": {"a": 13.271, "b": 5.95, "c": 5.945}, "sites": [["La", "8d", 0.1612, 0, 0], ["O", "8e", 0.25, 0.2442, 0.25], ["S", "8f", 0, 0.1247, 0.625]], "relaxed_in": "r²SCAN", "starting_structure": "a measured one from the Crystallography Open Database"}, "values": {"host_band_gap_eV": 2.5, "stable_charges": [-2, -3], "further_charges_may_be_stable": true, "transition_levels": [{"charges": "-2/-3", "above_valence_band_eV": null, "below_conduction_band_eV": null}], "formation_energy_with_fermi_level_at_valence_band_top_eV": {"-2": null, "-3": 4.72}, "formation_energy_with_fermi_level_in_mid_gap_eV": 0.97, "growth_for_these_energies": {"favours_the_defect": "most", "chemical_potentials_from_elements_at_0_K_eV": {"La": -6.29}, "in_equilibrium_with": ["solid LaS₂ from the Materials Project", "solid La₂O₂(SO₄) from the Materials Project"]}, "opposite_growth": {"chemical_potentials_from_elements_at_0_K_eV": {"La": -6.25}, "in_equilibrium_with": ["solid LaS₂ from the Materials Project", "solid La₂O₂S from the Materials Project"], "adds_to_formation_energy_eV": 0.04}}, "ground_state": {"method": "r²SCAN", "program": "our DFT code", "energy_above_hull_meV_per_atom": 0, "magnetic_order": "none"}, "notes_on_the_results": {"notes": ["Aligned by the mean electrostatic potential, HSE06's valence-band top lies 0.35 eV below r²SCAN's, and its conduction-band bottom 0.30 eV above r²SCAN's, whose gap is 1.85 eV with the supercell's settings. Unless it is said below, a deep level stays put while those edges move, so its depth changes by that edge's shift.", "The level (−2/−3) isn't settled: at a charge of −2, its hole might trap itself in so polar a crystal, and no distortion that would trap it was calculated. It isn't known whether the defect can turn positive.", "At a charge of −1, its 4 nearest O (at first 2.39 to 2.43 Å away) move about 0.35 Å outwards. At a charge of −3, its 4 nearest O (at first 2.39 to 2.43 Å away) move about 0.3 Å outwards.", "Much of the conduction-band bottom lies on La, whose 4f levels r²SCAN misplaces, so the defect's levels are less sure than usual.", "These further numbers aren't settled. States at a charge of 0 and −2 aren't counted, since a carrier might trap itself more deeply. If they are counted, then by r²SCAN's own states, at +1, 0, −1, −2 and −3, (0/−1) lies 2.26 eV inside the valence band, (−1/−2) lies 0.04 eV above the valence-band top and (−2/−3) lies 0.26 eV above the valence-band top. A level so far inside a band says little of the defect, since one of its two states is then far from the lowest at its charge. A carrier in a wide orbital is counted from its band edge there, and moves with it from r²SCAN to HSE06. The energy of so spread a hole depends on the cell. At its one k-point, the perfect crystal's highest filled level lies 0.25 eV below the valence-band top.", "These numbers aren't settled, and are only for information. With the Fermi level at the valence-band top, the formation energy came out at 6.93 eV at a charge of +1, 4.37 eV or less at 0, 4.43 eV at −1 and 4.47 eV or less at −2. A bound isn't a run's energy, but that of the next charge with a weakly bound carrier added.", "O₂ is taken as no richer than at 1000 K and 1 bar, and all else is at 0 K. With the Fermi level less than 0.92 eV below the conduction-band bottom its energy is below zero, so it would form until it had pushed the Fermi level back.", "The size correction reaches 1.9 eV, so the energy at a charge of −3 is less sure. HSE06 often makes so wide a gap too narrow, by a few tenths of an eV or, in the widest, by over 2 eV, so levels may lie further from one edge or both than is given, and one just inside the true gap may be missed. The edges' error also passes into the formation energies of charged states, and of those with a shallow or localised carrier."]}, "run_times": {"this_property": ["Our DFT code, r²SCAN single point (12 atoms, 36 k-points): 7 s on 4 vCPUs (AMD EPYC).", "Our DFT code, HSE06 single point with band energies (12 atoms, 36 k-points, bands at 2 k-points): 71 s on 16 vCPUs (AMD EPYC).", "Our DFT code, r²SCAN single point with band energies (12 atoms, 90 k-points, bands at 4 k-points): 12 s on 4 vCPUs (AMD EPYC).", "Our DFT code, r²SCAN DFPT Γ-point phonons, permittivity and Born charges with their ground state (12 atoms, 64 k-points, further k-points of its own for the field's response): 41 s on 16 vCPUs (AMD EPYC).", "pydefect, finite-size charge corrections, 21 runs: 1 to 3 s each on 4 vCPUs, summing to 47 s.", "Its runs, timed or not, include those on the perfect crystal, and any on an element, but not those behind its hull of competing phases."]}}